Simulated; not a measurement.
{"formula": "C7H7MgNO6", "space_group": "C2/c", "property": "Seebeck coefficient against doping and temperature", "of": {"carriers": "electrons"}, "method": {"name": "Boltzmann equation at a constant relaxation time, on HSE06's bands with spin–orbit coupling, as our own script fitted them to its levels and r²SCAN's", "program": "The DFT code and BoltzTraP2 26.3.1", "known_error": "In our only tests with gaps over 1 eV in r²SCAN, on three oxides and TiCoSb, whose gaps reach 2.2 eV, it fell short of all 14 measured coefficients, typically by a third."}, "notes": ["BoltzTraP2 interpolated the bands from 176 k-points that symmetry leaves distinct, and misses further points near the edges by about 5 meV.", "Each mass is that of one parabolic band with as many electrons and the same conductivity or Seebeck coefficient.", "The values without an axis are for grains of all orientations side by side. In so low a symmetry the axes are the conductivity's principal ones, which are found anew at each doping and temperature.", "While one sign of carrier conducts, the coefficient depends on how the relaxation time changes with energy, and not on its length. The second set of values has scattering in proportion to the density of states, which in doped crystals missed measurements by more, nearly always falling short, and sometimes had the wrong sign.", "Doping only moves the Fermi level in the static crystal's bands, which is crude at 10²¹ per cm³. Phonon drag and polarons are left out, and whether the crystal can be so doped or so heated isn't calculated.", "The remaining notes are on the crystal's structure and ground state.", "The gap in r²SCAN+rVV10 is typically 20 to 30% too narrow, by our tests."], "caution": "Some of these results are doubtful; see the notes after them.", "structure": {"cell": {"a": 9.878, "b": 12.023, "c": 7.066, "beta": 107.09}, "sites": [["N", "4e", 0, 0.1515, 0.25], ["H", "4e", 0, 0.8289, 0.25], ["H", "8f", 0.0757, 0.3992, 0.6255], ["H", "8f", 0.1184, 0.2743, 0.61], ["H", "8f", 0.1974, 0.1419, 0.2089], ["Mg", "4e", 0, 0.3415, 0.25], ["C", "4e", 0, 0.9191, 0.25], ["C", "8f", 0.1111, 0.0937, 0.2314], ["C", "8f", 0.1183, 0.0219, 0.7381], ["C", "8f", 0.2487, 0.4211, 0.2673], ["O", "8f", 0.047, 0.3308, 0.5479], ["O", "8f", 0.139, 0.4788, 0.2522], ["O", "8f", 0.2459, 0.317, 0.2851]], "relaxed_in": "r²SCAN+rVV10", "starting_structure": "a measured one from the Crystallography Open Database"}, "values": {"net_doping_per_cm3": [1e+18, 1e+19, 1e+20, 1e+21], "seebeck_coefficient_microvolt_per_K": {"300 K": [-672, -474, -280, -113], "600 K": [-755, -557, -359, -167], "900 K": [-788, -589, -391, -193]}, "seebeck_coefficient_with_scattering_by_density_of_states_microvolt_per_K": {"300 K": [-605, -407, -214, -57], "600 K": [-704, -506, -310, -129], "900 K": [-760, -561, -364, -175]}, "seebeck_coefficient_by_axis_microvolt_per_K": {"best conducting": {"300 K": [-696, -498, -304, -137], "600 K": [-777, -579, -381, -186], "900 K": [-805, -607, -408, -209]}, "second": {"300 K": [-661, -463, -267, -89], "600 K": [-729, -530, -332, -136], "900 K": [-759, -561, -362, -162]}, "third": {"300 K": [-642, -444, -248, -78], "600 K": [-724, -526, -328, -140], "900 K": [-761, -563, -365, -168]}}, "conductivity_over_relaxation_time_1e18_per_ohm_m_s": {"300 K": [0.0082, 0.081, 0.79, 6.1], "600 K": [0.0055, 0.055, 0.54, 4.7], "900 K": [0.0041, 0.041, 0.41, 3.7]}, "conductivity_over_relaxation_time_by_axis_1e18_per_ohm_m_s": {"best conducting": {"300 K": [0.011, 0.11, 1.1, 10], "600 K": [0.0092, 0.092, 0.91, 8.5], "900 K": [0.0076, 0.076, 0.76, 7.1]}, "second": {"300 K": [0.0069, 0.069, 0.66, 4.7], "600 K": [0.0039, 0.039, 0.38, 3.1], "900 K": [0.0026, 0.026, 0.26, 2.2]}, "third": {"300 K": [0.0064, 0.064, 0.6, 3.6], "600 K": [0.0033, 0.033, 0.32, 2.5], "900 K": [0.0022, 0.022, 0.22, 1.8]}}, "fermi_level_above_the_conduction_band_bottom_eV": {"300 K": [-0.14, -0.08, -0.02, 0.06], "600 K": [-0.35, -0.23, -0.11, 0.03], "900 K": [-0.57, -0.39, -0.21, -0.02]}, "conductivity_mass_in_electron_masses": {"300 K": [3.5, 3.5, 3.6, 4.6], "600 K": [5.1, 5.1, 5.2, 6.0], "900 K": [6.8, 6.8, 6.9, 7.6]}, "seebeck_mass_in_electron_masses": {"300 K": [4.0, 4.0, 4.0, 4.2], "600 K": [3.8, 3.8, 3.8, 3.6], "900 K": [3.3, 3.3, 3.2, 3.0]}, "highest_power_factor_over_relaxation_time_1e10_W_per_m_K2_s": {"300 K": 8.5, "600 K": 13, "900 K": 14}, "doping_at_that_power_factor_per_cm3": {"300 K": 5e+20, "600 K": 8e+20, "900 K": 1e+21}, "seebeck_coefficient_at_that_power_factor_microvolt_per_K": {"300 K": -159, "600 K": -186, "900 K": -193}, "gap_of_these_bands_eV": 4.9}, "ground_state": {"method": "r²SCAN+rVV10", "program": "dft", "energy_above_hull_meV_per_atom": 145, "magnetic_order": "none"}, "notes_on_the_results": {"notes": ["The bands are r²SCAN's, corrected by a fit to HSE06's own levels at 60 k-points. Near the edges the fit misses a point that is left out of it by about 29 meV, on average.", "The bands have a gap of 4.90 eV, against a gap of 3.81 eV in r²SCAN with spin–orbit coupling.", "Within 0.3 eV of their bottom, the conduction bands have minima at a point near k = (0.58, 0, −0.48) (2 valleys). Here k is in the reciprocal axes of the conventional cell. Near the valence band's top the fit misses one of HSE06's own levels by 90 meV. Valleys with a barrier of under 15 meV between them count as one.", "The highest power factor is sought among the dopings of 10¹⁷ to 10²¹ per cm³ that give the coefficient the carriers' own sign, and leave the Fermi level within 0.5 eV of the gap. At 900 K it is still rising at one of those limits."]}, "run_times": {"this_property": ["r²SCAN single point (44 atoms, 24 k-points): 16 s on 4 vCPUs (AMD EPYC).", "r²SCAN single point (44 atoms, 96 k-points): 13 s on 16 vCPUs (AMD EPYC).", "r²SCAN single point with band energies, 3 runs (44 atoms, 24 k-points): from 12 s (bands at 27 k-points) to 15 s (bands at 68 k-points) on 16 vCPUs (AMD EPYC), summing to 41 s.", "r²SCAN+SOC single point with band energies, 5 runs (44 atoms, 24 k-points): from 16 s (bands at 6 k-points) to 54 s (bands at 63 k-points) on 16 vCPUs (AMD EPYC), summing to 3.1 min.", "Gaussian-process model of a hybrid's correction to the bands, 5 runs: 1 to 3 s each on 4 vCPUs (AMD EPYC), summing to 10 s.", "HSE06+SOC single point with band energies, 5 runs (44 atoms, 12 k-points, light settings): from 89 s (bands at 12 k-points) to 4.0 min (bands at 9 k-points) on 32 vCPUs, summing to 11 min.", "BoltzTraP2, band interpolation and Boltzmann transport (44 atoms, 20 bands, 176 irreducible k-points): 7 s on 4 vCPUs (AMD EPYC).", "BoltzTraP2, band interpolation and search for valleys (44 atoms, 20 bands, 176 irreducible k-points): 3 s on 4 vCPUs (AMD EPYC).", "Together these used 6.9 vCPU-hours."]}}